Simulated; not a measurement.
{"formula": "MnFe7", "space_group": "I4/mmm", "property": "magnetocrystalline anisotropy and orbital moments", "method": {"name": "r²SCAN with spin–orbit coupling, in the projected form, by second variation, summed by tetrahedra, without the spins' canting", "program": "dft", "known_error": "On 20 ferromagnetic metals in our tests, given their measured structures and orders, it had the measured easy direction for 16 and the anisotropy constant within a factor of two for 10, but another order can reverse its sign. r²SCAN has no unique form for spins that can tilt. On 60 random magnets with small cells, in the DFT code but with smearing, older PAW data and coarser k-meshes, the spin–orbit part in its multicollinear form, which we trust less, differed from the projected form's by a median of 21%, and had the other sign for 6."}, "notes": ["These values belong to the calculated collinear order, which may well not be the real one, and another order would have others.", "The anisotropy field is 2K/M, the magnetic hardness is √(K/μ₀M²), and the bound on the energy product is for a coercivity as large as that field.", "The anisotropy is for 0 K, and includes the dipolar energy. We haven't tested the orbital moments against measurements.", "An element's sites are numbered as they come in the structure.", "The remaining notes are on the crystal's structure and ground state.", "r²SCAN puts the magnetic metals Cr, Fe and Co too low in energy beside many of their compounds, so one that has been made can seem unstable, most of all where that element is among its competing phases.", "r²SCAN can give a metal moments that are too large, or that the real one lacks, and can choose the wrong order."], "values": {"anisotropy_constant_MJ_per_m3": 0.2, "anisotropy_energy_meV_per_magnetic_atom": 0.015, "easy_axis": "c", "direction_is_clear_of_the_k_point_error": true, "anisotropy_field_T": 0.19, "magnetic_hardness_parameter": 0.19, "bound_on_the_energy_product_kJ_per_m3": 367, "spin_magnetisation_T": 2.66, "orbital_moments_μB": {"spins along c": {"Mn": -0.003, "Fe1": 0.044, "Fe2": 0.047, "Fe3": 0.046}, "spins along a": {"Mn": -0.002, "Fe1": 0.047, "Fe2": 0.045, "Fe3": 0.045}}}, "structure": {"cell": {"a": 4.098, "c": 11.614}, "sites": [["Mn", "2a", 0, 0, 0], ["Fe", "2b", 0, 0, 0.5], ["Fe", "4e", 0, 0, 0.2483], ["Fe", "8g", 0, 0.5, 0.1295]], "relaxed_in": "r²SCAN", "starting_structure": "a calculated one from the Alexandria database"}, "ground_state": {"method": "r²SCAN", "program": "dft", "energy_above_hull_meV_per_atom": 59, "magnetic_order": "ferromagnetic"}, "notes_on_the_results": {"notes": ["Spin–orbit coupling is added to the collinear state by second variation. In r²SCAN the spin moments within atomic spheres are Mn 3.45, Fe1 2.83, Fe2 2.76, Fe3 2.88 μB. The magnetic atoms are taken to be those of Mn, Fe1, Fe2 and Fe3.", "The easy axis is c. Spins at right angles to it, along a, cost 0.0150 meV per magnetic atom more, so K = 0.198 MJ/m³, to within about 0.006 from the k-points and how they are summed.", "In meV per magnetic atom, the energy along a less that along c is made of +0.0143 from spin–orbit coupling in second variation with smearing, +0.0005 from removing the smearing and +0.0003 from the dipolar fields between the atoms (without a sample's shape). Half the change in each element's spin–orbit energy is Mn −0.0048, Fe +0.0188. That splits what two elements cause together equally between them, and would add up to the first part if second order were exact.", "Orbital moments are means over a site's atoms, projected on orthogonalised (Löwdin) atomic orbitals, in second variation, and positive where parallel to the atom's spin.", "The dipolar part is summed over the spin density of the run without spin–orbit coupling. It leaves out each atom's field on itself, taking an atom to be all the points that lie nearest to it.", "In its projected form, r²SCAN sees the spin density only along the direction that is being tested, so a tilt of the spins away from that direction has no exchange field. Symmetry lets the spins cant when they lie along some of these directions. The projected form leaves out the energy of that canting, which can exceed the whole anisotropy, and reverse its sign.", "The finest k-mesh has 4,096 points. The directions' energies are summed on it by tetrahedra, which have no smearing but converge more slowly with the k-mesh. The density, the spin and orbital moments and the elements' shares have a Gaussian smearing of 0.1 eV. The PAW data and the cutoff, of 561 eV, are the defaults of the DFT code."]}, "run_times": {"this_property": ["r²SCAN single point (8 atoms, 512 k-points, spin-polarised): 21 s on 4 vCPUs (Intel Xeon).", "NumPy and SciPy, dipolar sum over the spin density: 4 s on 4 vCPUs (Intel Xeon).", "r²SCAN single point with force-theorem magnetic anisotropy, continued from the converged state, 2 runs (8 atoms, 512 k-points, spin-polarised): 64 s and 3.3 min (4,096-point k-mesh for the non-self-consistent bands) on 4 vCPUs (Intel Xeon).", "Together these used 19 vCPU-minutes."]}}